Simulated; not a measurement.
{"formula": "K2CaYbSb2", "space_group": "P-4m2", "property": "a calculation that gave no result", "of": {"calculation": "an absorption spectrum with spin–orbit coupling", "settings": {"gap": "HSE06", "wavelength": 589, "thickness": 500}}, "method": {"name": "an absorption spectrum with spin–orbit coupling, for the crystal as relaxed in r²SCAN+rVV10", "program": "dft"}, "notes": ["The remaining notes are on the crystal's structure and ground state.", "r²SCAN binds trivalent Yb too weakly, by about 0.6 eV for each Yb atom beyond its usual error, and divalent YbCl₂ by 0.4, in our tests against measurement. It also puts Yb's filled 4f levels too high, which narrows the gap of a compound of divalent Yb or closes it.", "The ground state's two gaps alone don't show whether spin–orbit coupling has inverted the bands.", "With spin–orbit coupling a gap in r²SCAN+rVV10 is usually too narrow, unless the bands are inverted, so it needn't be nearer the real one than the gap without."], "caution": "The crystal's structure or ground state is in some doubt; see the notes after the results.", "structure": {"cell": {"a": 5.25, "c": 8.254}, "sites": [["K", "2g", 0, 0.5, 0.3665], ["Ca", "1a", 0, 0, 0], ["Yb", "1b", 0.5, 0.5, 0], ["Sb", "2g", 0, 0.5, 0.7938]], "relaxed_in": "r²SCAN+rVV10", "starting_structure": "a calculated one from the Open Quantum Materials Database"}, "ground_state": {"method": "r²SCAN+rVV10", "program": "dft", "energy_above_hull_meV_per_atom": 18, "magnetic_order": "none"}, "notes_on_the_results": {"notes": ["With spin–orbit coupling r²SCAN's bands have no gap, against 0.21 eV without it, and a metal's spectrum with the coupling hasn't been set up here.", "The remaining notes are on the crystal's structure and ground state.", "In r²SCAN+rVV10, a gap as narrow as this crystal's is often half the real one, or less."]}, "run_times": {"this_calculation": ["r²SCAN single point, 2 runs (6 atoms): 7 s (36 k-points) and 18 s (150 k-points) on 4 vCPUs (Intel Xeon).", "r²SCAN single point with band energies, 2 runs (6 atoms, 100 k-points): 11 s (bands at 13 k-points) and 40 s (bands at 77 k-points) on 4 vCPUs (Intel Xeon).", "r²SCAN+SOC single point with band energies (6 atoms, 64 k-points, with a search for the band edges over many further k-points): 18 s on 16 vCPUs (AMD EPYC).", "Together these used 9.9 vCPU-minutes."]}}